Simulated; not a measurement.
{"property": "core-level binding energies and their shifts (XPS)", "surface": "bare C54-TiSi₂(001)", "species": "TiF4 (titanium tetrafluoride), adsorbed whole. 2 of its F are each bonded to 1 Ti of the surface; its Ti is bonded to 2 Si of the surface.", "structure_from": "r²SCAN+rVV10 in our DFT code relaxed it, after a search with a learned potential. It's the lowest structure found in which the adsorbate stays whole, and its reactions, which may lead lower, weren't searched for. In that functional it lies at -2.75 eV from the clean slab and the free adsorbate.", "series": ["Core levels after adsorption of compounds of Ti on bare C54-TiSi₂(001), changing the ligands", "Core levels after adsorption of the compounds MF4 on bare C54-TiSi₂(001), changing the central atom M", "Core levels after adsorption of TiF4 on bare silicides and aluminides, changing the compound"], "slab": "The slab was cut from the bulk crystal, with 4 atomic layers. The lowest 2 are held at the bulk's places. Here its cell has 33 Ti, 64 Si and 4 F in all, on 1.57 nm², which makes 0.64 of the added species per nm². This four-layer slab takes a slight (2×1) distortion, which is calculated and not a measured one. The clean face is metastable, as a rearranged form of a slab of 96 atoms lies about 1.1 eV lower in r²SCAN+rVV10.", "definition": "A binding energy is the energy that takes one electron out of that atom's core shell, with the other electrons relaxed and the nuclei held, as in the main line of an X-ray photoelectron spectrum (XPS). It counts from the Fermi level. For a shift from a gas, the clean face's work function is added. A shift is this line less the other, so that a positive one is a higher binding energy. Its initial-state part is the change in the depth of the shell's Kohn–Sham level without a hole, and its final-state part is the rest, which is negative where the hole is better screened. Satellites, multiplets and vibrations are left out.", "method": "Plane-wave PAW DFT in VASP 6.6.1, in r²SCAN, RPBE and PBEsol, all on that one structure, with a cutoff of 450 eV, real-space projectors, Gaussian smearing of 0.15 eV, a Γ-centred 3×3 mesh, and the Coulomb kernel cut off across the vacuum. The PAW files are Ti_sv, Si_GW and F. Each energy is the difference of two self-consistent total energies, with and without the hole (ΔSCF). The hole is spherical and has no spin, and the rest of the core is frozen. The runs have no spin. The electron goes to the Fermi level. Our own classical correction, for a charge and its mirror image with the calculated dipole, takes out the repulsion of the hole's periodic images. Charges are Bader's, from critic2, and count the hole's own. They're only a rough guide to a shift, since a hole makes its atom's basin swell, and the border between two atoms of one element moves easily. So a species' gain of Bader electrons overstates what the hole draws from the slab, most of all where its atom is bonded to the surface. A bond here is a distance within about 0.4 Å of the sum of two covalent radii.", "scale": "The calculation gives only differences, so each functional is made to match one measured line of each element, which no shift depends on: Ti 2p3/2 at 453.8 eV from the Fermi level in titanium (as given by the X-Ray Data Booklet); F 1s at 694.31 eV in HF gas (as given by Beach, 1985); Si 2p3/2 at 107.1 eV in SiH4 gas (our estimate from the 107.3 eV that Ozaki et al., 2016 give for Si 2p, which we take for the doublet's centre).", "known_errors": "Our lab check was on faces of metals, clean and with atoms or small molecules. r²SCAN missed 19 measured shifts of the substrate's own top atoms by 0.07 eV on average, or 20% of their mean size (RPBE by 0.06 eV and PBEsol by 0.06 eV), and by 0.1 at most, and had the right sign in 15 of the 15 of 0.2 eV or more. It missed 34 binding energies by 0.20 eV on average, or 0.05% (RPBE by 0.26 eV and PBEsol by 0.27 eV), and by 0.7 at most. In a change of those from one species or surface to another it missed by 0.29 eV, or 23% of the changes' mean size. That met our own marks. It had no case like this one, with such a species on this sort of substrate, so these values' errors may be larger. A transition metal's own line in a compound is less sure: r²SCAN missed 6 measured shifts of Ti, Cr, Fe and Co between gases by 0.45 eV on average, or 18% (HSE06 by 0.30 eV). The scale of Ti is set in a metallic crystal, and carries over to other materials less well. On such scales r²SCAN's binding energies of gases were off from measurements by -0.1 to +0.1 eV for Sn, -1.2 to -0.3 eV for Ti, -1.1 to -0.3 eV for Cr, +0.3 to +0.4 eV for Fe and +0.2 to +0.9 eV for Co (at most 0.3%), and no other element was tested. A distance between such a line and another element's has that error too, and shifts between like compounds should be surer. On the molecules by which we chose the PAW files, r²SCAN's shifts differed on average from those of all-electron PySCF, whose whole core relaxes, by 0.09 eV for Ti (3%; 3 molecules; 0.10 eV in the final-state part alone), 0.03 eV for F (3%; 8 molecules; 0.01 eV in the final-state part alone) and 0.18 eV for Si (7%; 6 molecules; 0.11 eV in the final-state part alone). In tests on Al, Cu or Ru, a line moved by 0.02 eV on average and 0.07 at most with the holes twice as far apart, at the same coverage (6 holes, in PBEsol); by 0.01 eV on average and 0.02 at most with a finer k-mesh (6 holes, in PBEsol); by 0.04 eV on average and 0.14 at most with a cutoff of 600 eV and exact projectors (6 holes, in r²SCAN). At the top of a tall species the holes' distance moved one by 0.11 eV. No thicker slab of a metal was tested. No shift of a surface species from a free molecule was checked against measurements, and such a one also has the error of the face's vacuum level. The lines are for this coverage, and include the field of the species in the other cells. In three PBEsol tests outside metals, a quarter of the coverage moved a line by 0.14 to 0.37 eV, or 14 to 27% of the species' change to the vacuum level. A line also depends on its structure: bonds 0.02 Å shorter moved one molecule's Hf 4f by 0.22 eV.", "substrate": {"about": "Its own lines are of a hole in a supercell of 108 atoms of the bulk crystal, at the slab's calculated lattice. The scales' crystals have lattices of their own, so even a pure metal's line can differ a little from the one that sets its scale.", "binding_energy_eV": {"Ti 2p3/2": {"r²SCAN": 453.35, "RPBE": 453.39, "PBEsol": 453.36}, "Si 2p3/2": {"r²SCAN": 98.97, "RPBE": 99.08, "PBEsol": 99.16}}, "clean_face's_work_function_eV": {"r²SCAN": 3.76, "RPBE": 3.66, "PBEsol": 3.84}, "work_function_with_the_species_in_r²SCAN_eV": 4.53}, "lines": [{"line": "Ti 2p3/2", "atom": "Ti1", "which_is": "Ti in TiF4, bonded to 4 F, and to 2 Si of the surface", "atoms_like_it_with_itself": 1, "bond_lengths_ang": {"F": [1.8, 1.8, 2.02, 2.02], "surface Si": [2.64, 2.64]}, "height_over_the_clean_face's_outermost_heavy_atom_ang": 2.1, "doubt": "So cases with and without spin compare poorly.", "binding_energy_eV": {"RPBE": 455.57, "PBEsol": 455.56}, "shifts": [{"from": "the substrate's own line", "eV": {"RPBE": 2.18, "PBEsol": 2.2}, "initial-state_part_in_r²SCAN_eV": 2.56, "final-state_part_in_r²SCAN_eV": -0.32}, {"from": "free TiF4's Ti bonded to 4 F", "eV": {"RPBE": -7.68, "PBEsol": -7.54}, "initial-state_part_in_r²SCAN_eV": -2.5, "final-state_part_in_r²SCAN_eV": -5.52}], "in_r²SCAN": {"bader_charge_without_and_with_the_hole_e": [2.04, 1.68], "species'_gain_of_bader_electrons_with_the_hole": 1.24, "correction_for_the_hole's_images_already_included_eV": 0.0}}, {"line": "F 1s", "atom": "F2", "which_is": "F in TiF4, bonded to Ti, and to Ti of the surface", "atoms_like_it_with_itself": 2, "bond_lengths_ang": {"Ti": [2.02], "surface Ti": [1.96]}, "height_over_the_clean_face's_outermost_heavy_atom_ang": 2.0, "binding_energy_eV": {"r²SCAN": 684.8, "RPBE": 684.69, "PBEsol": 684.81}, "shifts": [{"from": "free TiF4's F bonded to Ti", "eV": {"r²SCAN": -4.26, "RPBE": -4.27, "PBEsol": -4.15}, "initial-state_part_in_r²SCAN_eV": -1.33, "final-state_part_in_r²SCAN_eV": -2.93}], "in_r²SCAN": {"bader_charge_without_and_with_the_hole_e": [-0.74, -0.04], "species'_gain_of_bader_electrons_with_the_hole": 0.53, "correction_for_the_hole's_images_already_included_eV": -0.01}}, {"line": "F 1s", "atom": "F3", "which_is": "F in TiF4, bonded to Ti", "atoms_like_it_with_itself": 2, "bond_lengths_ang": {"Ti": [1.8]}, "height_over_the_clean_face's_outermost_heavy_atom_ang": 3.0, "binding_energy_eV": {"r²SCAN": 683.95, "RPBE": 683.92, "PBEsol": 684.01}, "shifts": [{"from": "free TiF4's F bonded to Ti", "eV": {"r²SCAN": -5.11, "RPBE": -5.04, "PBEsol": -4.96}, "initial-state_part_in_r²SCAN_eV": -2.32, "final-state_part_in_r²SCAN_eV": -2.79}], "in_r²SCAN": {"bader_charge_without_and_with_the_hole_e": [-0.66, 0.01], "species'_gain_of_bader_electrons_with_the_hole": 0.62, "correction_for_the_hole's_images_already_included_eV": -0.04}}, {"line": "Ti 2p3/2", "atom": "Ti4", "which_is": "surface Ti bonded to 8 Si, and to F of the species", "atoms_like_it_with_itself": 2, "bond_lengths_ang": {"Si": "2.62 to 2.97", "species F": [1.96]}, "height_over_the_clean_face's_outermost_heavy_atom_ang": 0.1, "binding_energy_eV": {"r²SCAN": 454.28, "RPBE": 454.25, "PBEsol": 454.22}, "shifts": [{"from": "the substrate's own line", "eV": {"r²SCAN": 0.93, "RPBE": 0.86, "PBEsol": 0.86}, "initial-state_part_in_r²SCAN_eV": 1.28, "final-state_part_in_r²SCAN_eV": -0.35}], "in_r²SCAN": {"bader_charge_without_and_with_the_hole_e": [1.42, 1.01], "correction_for_the_hole's_images_already_included_eV": 0.0}}, {"line": "Si 2p3/2", "atom": "Si5", "which_is": "surface Si bonded to Si and 4 Ti, and to Ti of the species", "atoms_like_it_with_itself": 2, "bond_lengths_ang": {"Si": [2.51], "Ti": [2.51, 2.7, 2.76, 2.77], "species Ti": [2.64]}, "height_over_the_clean_face's_outermost_heavy_atom_ang": -0.1, "binding_energy_eV": {"r²SCAN": 98.9, "RPBE": 99.01, "PBEsol": 99.13}, "shifts": [{"from": "the substrate's own line", "eV": {"r²SCAN": -0.07, "RPBE": -0.07, "PBEsol": -0.03}, "initial-state_part_in_r²SCAN_eV": 0.04, "final-state_part_in_r²SCAN_eV": -0.11}], "in_r²SCAN": {"bader_charge_without_and_with_the_hole_e": [-0.68, -1.14], "correction_for_the_hole's_images_already_included_eV": 0.0}}], "agreement_of_the_functionals": {"shifts_whose_sign_they_agree_on": 5, "shifts_whose_sign_they_disagree_on": 0, "other_shifts_within_0.1_eV_of_zero_in_one_or_more": 1, "their_mean_span": "0.15 eV, or 4% of the shifts' mean size"}, "clean_face's_top_atoms'_binding_energies_in_r²SCAN_eV": ["Si bonded to 2 Si and 4 Ti, 0.1 Å deep: 99.04", "Ti bonded to 8 Si, 0.1 Å deep: 453.74", "Ti bonded to 10 Si, 2.2 Å deep: 453.35", "Ti bonded to 10 Si, 2.1 Å deep: 453.68", "Si bonded to 2 Si and 5 Ti, 2.2 Å deep: 99.11"], "structure": {"about": "In Å, with z along the outward normal. The atoms with lines are numbered, and the rest of the species and the slab's nearest atoms follow.", "cell_ang": [[12.547, 0.0, 0.0], [-1.763, 12.492, 0.0], [0.0, 0.0, 20.0]], "atoms": ["Ti1 0.00 0.00 0.00", "F2 0.49 1.96 -0.08", "F3 -1.52 0.32 0.90", "Ti4 0.44 2.26 -2.01", "Si5 1.42 -0.31 -2.20", "F -0.48 -1.96 -0.08", "F 1.53 -0.32 0.90", "Ti -0.44 -2.26 -2.01", "Ti 1.80 -1.57 -4.34", "Si 0.92 1.02 -4.27", "Si -1.42 0.31 -2.20", "Si -0.36 4.77 -2.21", "Si 3.27 1.62 -2.22", "Si 0.00 3.61 -4.30", "Si 2.37 -2.86 -2.22", "Ti 4.15 -0.80 -2.22", "Si -2.37 2.85 -2.22", "Si 2.20 4.64 -2.22", "Si 3.57 0.51 -4.34", "Si -0.92 -1.02 -4.27", "Ti -1.80 1.57 -4.34", "Ti 2.71 3.12 -4.25", "Si -3.27 -1.63 -2.22"]}, "run_times": ["the ground state of a slab in VASP, in PBEsol and then RPBE and then r²SCAN (101 atoms): 2,390 s on 16 vCPUs (AMD EPYC).", "a core hole of a slab in VASP, in PBEsol and then RPBE and then r²SCAN, 5 runs (101 atoms): 2,627 to 4,150 s each on 16 vCPUs (AMD EPYC, Intel Xeon)."]}